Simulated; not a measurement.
{"material": "amorphous Ge₃₀Ag₁₉Te₅₁", "nominal_atomic_percent": {"Ag": 19.0, "Ge": 30.0, "Te": 51.0}, "how_its_cells_were_made": "The learned potential PET-MAD-S 1.6 cooled 6 melts of about 100 atoms (starting temperature 900 to 1000 K) at 7.2 to 8.2 K/ps, under 1 GPa and with its pressure corrected to DFT's, to 45% of their starting temperature, and then to 300 K in a few ps. VASP, in r²SCAN+rVV10 without spin, then relaxed each glass's atoms and volume at 0 K. The melts were cooled under a load, which was chosen to bring six trial glasses near their measured densities. So fast a quench leaves more disorder than a real glass has, and the composition may really crystallise or unmix.", "cell": "Number 2 of 6. One cell's values scatter about the glass's.", "atoms_in_the_cell": {"Ag": 20, "Ge": 31, "Te": 53}, "structure": {"method": "A learned potential's quench, last relaxed in r²SCAN+rVV10 by our DFT code.", "cubic_cell_side_angstrom": 14.455, "positions_angstrom": {"Ag": [[13.84, 0.84, 6.62], [2.38, 14.07, 2.01], [6.96, 8.55, 6.89], [2.22, 0.61, 6.64], [1.81, 6.96, 6.4], [7.16, 4.36, 4.49], [0.91, 4.51, 7.44], [8.62, 4.75, 8.68], [9.63, 2.67, 11.54], [14.37, 8.58, 12.83], [5.25, 6.99, 13.32], [12.62, 12.21, 3.58], [9.1, 0.31, 13.47], [8.76, 3.06, 2.42], [0.6, 3.08, 2.03], [3.51, 11.42, 2.4], [8.08, 13.66, 5.28], [10.74, 1.7, 4.26], [0.26, 3.54, 4.84], [6.93, 2.19, 12.72]], "Ge": [[10.95, 9.98, 6.54], [0.19, 13.77, 0.38], [2.89, 7.7, 10.4], [6.59, 11.5, 11.65], [4.19, 7.42, 1.4], [12.78, 3.97, 13.94], [11.38, 11.29, 1.54], [4.77, 3.74, 7.11], [0.96, 9.22, 0.73], [3.65, 2.46, 9.06], [1.94, 10.23, 8.07], [1.01, 10.91, 11.87], [8.25, 10.53, 13.29], [4.2, 10.13, 4.88], [6.0, 0.49, 1.8], [1.63, 9.4, 4.32], [9.15, 5.55, 0.1], [13.44, 10.11, 7.39], [1.11, 4.76, 11.53], [6.89, 9.98, 2.33], [1.78, 0.41, 11.53], [9.16, 7.82, 10.79], [11.44, 4.15, 3.71], [9.17, 9.32, 3.4], [4.32, 2.24, 2.35], [12.45, 5.64, 10.25], [11.66, 14.04, 12.94], [12.14, 2.62, 7.36], [3.74, 1.36, 4.66], [7.47, 14.42, 9.05], [11.81, 10.59, 9.88]], "Te": [[5.29, 4.64, 2.34], [4.74, 13.46, 3.59], [12.35, 6.52, 12.71], [3.27, 10.4, 10.48], [8.63, 13.18, 11.08], [10.53, 9.58, 12.26], [7.3, 2.46, 9.94], [2.18, 6.85, 12.9], [2.71, 12.31, 6.58], [5.38, 12.93, 7.83], [3.58, 9.84, 0.23], [9.65, 14.36, 7.46], [7.41, 8.4, 0.12], [10.16, 11.59, 4.55], [6.63, 5.65, 6.95], [6.56, 4.58, 14.21], [0.62, 11.26, 2.61], [13.33, 12.51, 6.24], [7.06, 9.16, 9.83], [3.73, 4.1, 11.12], [6.14, 1.97, 5.71], [3.9, 8.6, 7.13], [12.88, 11.79, 13.86], [9.46, 7.93, 5.67], [12.66, 4.98, 6.13], [9.62, 11.16, 8.47], [8.57, 5.46, 11.69], [5.61, 8.01, 3.66], [5.41, 6.81, 10.52], [8.43, 0.44, 2.86], [9.01, 12.25, 0.68], [12.13, 13.33, 10.32], [13.26, 5.1, 1.98], [6.73, 11.17, 5.81], [10.25, 2.91, 14.31], [12.04, 3.04, 10.08], [9.58, 2.62, 6.64], [1.7, 7.3, 2.58], [2.57, 2.02, 0.44], [4.24, 0.06, 10.12], [1.05, 2.07, 8.72], [6.16, 14.2, 13.8], [0.37, 6.44, 9.37], [0.46, 0.91, 3.98], [9.25, 5.63, 3.1], [11.21, 8.71, 1.8], [12.5, 0.44, 2.6], [0.44, 12.91, 10.02], [13.96, 8.27, 5.46], [2.93, 4.58, 5.38], [13.83, 1.15, 13.03], [2.35, 12.8, 13.29], [10.64, 6.94, 8.76]]}}, "density": {"method": "The volume that VASP's r²SCAN+rVV10 gave after the learned potential's quench.", "known_error": "It was about 4% under the measured density in 32 chalcogenide glasses and films.", "g_per_cm3": 6.14}, "thermal_conductivity": {"method": "Calculated by the harmonic theory of Allen and Feldman, in r²SCAN+rVV10 without spin, by our plane-wave PAW DFT code. That relaxed the cell's atoms again at its volume, to 0.003 eV/Å, and found its force constants by perturbation theory, at 420 eV and Γ. They were interpolated to 4×4×4 wavevectors. The long-ranged forces of the Born charges are left out in this cell, where the filled and empty levels at that k-point, which may be a defect's, lie within 0.5 eV, and the levels there are smeared by 0.05 eV. A mode's diffusivity sums its couplings to the others by the heat flux, and we gave that sum's delta function a Gaussian's standard deviation of 0.3 meV, which is four spacings of the lower half of the modes. The modes have Bose–Einstein statistics, and the structure is frozen at every temperature. Anharmonicity, the long free paths of sound waves, any electrons' heat and a film's interfaces are left out.", "known_error": "It usually reads low, and it failed its check on changes. For about 35 chalcogenide glasses and films at room temperature, it gave a median of about 0.75 of the measured value, and 0.6 to 1.15 for eight in ten. Most bulk selenides read about 0.7, as did Ge₂Sb₂Te₅, the best-measured film, while one laboratory's films and two Te-rich glasses mostly read high. It followed the changes among bulk Ge–Ga–Se glasses, but among like tellurides it did worse than assuming none. Other temperatures are unchecked, and many such glasses soften or crystallise below 600 K.", "at_300_k_w_per_m_k": 0.168, "along_x_y_and_z_at_300_k_w_per_m_k": [0.164, 0.167, 0.171], "by_temperature_w_per_m_k": {"100 K": 0.156, "150 K": 0.163, "200 K": 0.166, "250 K": 0.167, "300 K": 0.168, "400 K": 0.168, "500 K": 0.169, "600 K": 0.169}}, "run_times": ["r²SCAN+rVV10 relaxation, perturbation theory and Allen–Feldman sums in our DFT code (104 atoms): 4,048 s on 16 vCPUs (AMD EPYC)."]}